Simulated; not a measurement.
{"material": "amorphous B₆₆Al₂₄Ba₁₀ oxide", "nominal_atomic_percent": {"Al": 9.8, "B": 26.94, "Ba": 4.08, "O": 59.18}, "how_its_cells_were_made": "The learned potential PET-MAD-S 1.6 cooled 6 melts of about 100 atoms (starting temperature 2900 to 4000 K) at 80 to 110 K/ps, with its pressure corrected to DFT's, to 45% of their starting temperature, and then to 300 K in a few ps. VASP, in r²SCAN+rVV10 without spin, then relaxed each glass's atoms and volume at 0 K. Springs kept the hot anions from pairing. So fast a quench leaves more disorder than a real glass has, and the composition may really crystallise or unmix.", "cell": "Number 3 of 6. One cell's values scatter about the glass's.", "atoms_in_the_cell": {"Al": 10, "B": 28, "Ba": 4, "O": 61}, "structure": {"method": "A learned potential's quench, last relaxed in r²SCAN+rVV10 by our DFT code.", "cubic_cell_side_angstrom": 10.85, "positions_angstrom": {"Al": [[0.04, 10.33, 0.46], [2.18, 3.64, 9.97], [9.11, 6.56, 7.95], [7.43, 10.42, 8.79], [6.85, 8.4, 2.02], [8.69, 2.41, 8.64], [8.75, 8.13, 4.77], [5.86, 7.17, 5.11], [1.19, 9.43, 8.2], [5.1, 1.41, 3.33]], "B": [[6.48, 9.04, 6.5], [7.1, 7.87, 9.17], [10.65, 2.18, 10.57], [3.36, 3.58, 3.72], [8.03, 5.44, 4.9], [7.1, 0.55, 1.57], [4.81, 2.86, 5.59], [3.05, 7.56, 8.97], [6.03, 1.77, 9.24], [9.82, 3.73, 2.62], [10.13, 10.75, 8.53], [3.36, 2.69, 1.45], [10.58, 8.34, 6.21], [2.09, 0.49, 1.91], [2.72, 0.33, 4.2], [3.0, 7.1, 4.3], [0.96, 3.97, 3.99], [7.04, 6.02, 0.29], [9.08, 4.93, 0.65], [3.98, 8.0, 6.54], [4.14, 2.84, 8.14], [0.07, 5.7, 9.96], [8.94, 9.73, 2.16], [2.82, 10.29, 6.48], [4.62, 8.03, 2.65], [9.05, 3.97, 6.45], [9.32, 1.32, 1.95], [5.08, 6.86, 10.07]], "Ba": [[0.1, 7.11, 2.57], [1.52, 5.35, 6.87], [10.41, 1.07, 5.11], [4.02, 10.25, 10.44]], "O": [[1.73, 0.62, 3.25], [2.12, 8.44, 9.38], [0.79, 3.44, 5.18], [0.85, 8.23, 6.93], [7.15, 8.6, 5.38], [9.16, 2.7, 6.98], [6.99, 2.59, 8.83], [7.47, 6.78, 8.49], [9.91, 2.38, 2.75], [2.96, 1.37, 1.3], [3.73, 6.83, 9.93], [8.01, 1.55, 1.47], [6.74, 5.7, 5.24], [1.1, 2.29, 10.28], [3.51, 9.22, 6.01], [10.68, 10.56, 7.35], [3.37, 7.34, 7.64], [10.78, 4.51, 3.21], [1.79, 6.64, 4.51], [7.99, 5.12, 10.71], [2.17, 4.04, 3.28], [1.25, 5.09, 9.65], [7.41, 7.04, 1.09], [4.68, 2.08, 9.18], [8.93, 0.56, 8.76], [10.39, 8.85, 4.93], [2.27, 0.29, 5.5], [7.52, 10.06, 1.46], [3.98, 0.18, 3.81], [8.87, 4.33, 1.85], [9.46, 5.03, 7.21], [5.76, 7.98, 9.61], [6.3, 0.5, 9.72], [6.74, 10.12, 7.21], [3.21, 3.63, 0.56], [9.38, 7.78, 6.66], [2.55, 10.5, 7.79], [5.46, 8.08, 6.72], [5.02, 8.68, 1.54], [3.36, 7.69, 3.07], [8.41, 8.71, 3.07], [10.36, 5.38, 0.37], [10.3, 1.16, 0.69], [9.42, 0.11, 2.74], [10.37, 6.61, 9.15], [4.8, 2.77, 6.94], [5.74, 5.85, 10.69], [5.65, 2.16, 4.8], [9.87, 9.19, 1.23], [8.53, 4.16, 5.19], [9.68, 2.89, 9.97], [4.08, 2.87, 2.72], [3.8, 3.67, 4.99], [5.76, 7.68, 3.4], [1.65, 10.31, 1.14], [8.83, 6.41, 4.36], [7.93, 8.92, 9.4], [0.06, 10.17, 9.55], [3.01, 3.54, 8.4], [5.81, 0.81, 1.9], [4.02, 7.01, 5.31]]}}, "density": {"method": "The volume that VASP's r²SCAN+rVV10 gave after the learned potential's quench.", "known_error": "It was 4% from the measured density (root mean square) in 45 oxide glasses and dense films.", "g_per_cm3": 2.73}, "thermal_conductivity": {"method": "Calculated by the harmonic theory of Allen and Feldman, in r²SCAN+rVV10 without spin, by our plane-wave PAW DFT code. That relaxed the cell's atoms again at its volume, to 0.003 eV/Å, and found its force constants by perturbation theory, at 500 eV and Γ. They were interpolated to 4×4×4 wavevectors, with the long-ranged forces of the Born charges. A mode's diffusivity sums its couplings to the others by the heat flux, and we gave that sum's delta function a Gaussian's standard deviation of 1.8 meV, which is four spacings of the lower half of the modes. The modes have Bose–Einstein statistics, and the structure is frozen at every temperature. Anharmonicity, the long free paths of sound waves, any electrons' heat and a film's interfaces are left out.", "known_error": "It usually reads low, and it failed its check on films. For about 55 bulk oxide glasses at room temperature, it gave a median 0.8 of the measured value, and 0.65 to 1.1 for eight in ten. About a quarter of those were measured as diffusivities, which we multiplied by our own heat capacities. For 19 oxide and nitride films the median was 0.8 too, but that range was 0.5 to 1.6, and it predicted the changes between one laboratory's films no better than assuming none. In–Zn and In–Ga–Zn oxides read 0.45 to 0.75, and no oxide of Hf or Zr could be checked. Other temperatures are nearly unchecked, and the cold values can be much lower still, as Si₃N₄'s was at 100 K.", "at_300_k_w_per_m_k": 0.567, "along_x_y_and_z_at_300_k_w_per_m_k": [0.65, 0.444, 0.607], "by_temperature_w_per_m_k": {"100 K": 0.291, "150 K": 0.389, "200 K": 0.463, "250 K": 0.521, "300 K": 0.567, "400 K": 0.638, "500 K": 0.689, "600 K": 0.725}}, "dielectric_response": {"method": "Perturbation theory in r²SCAN+rVV10 by our DFT code, on a shifted 2×2×2 mesh, with the ions' part from the harmonic modes at Γ. One soft mode can dominate that part in a cell.", "known_error": "These weren't themselves checked against measurements. In 356 oxide cells both constants were a median 2% above those of a method in VASP, whose static constant erred by about 25% against measured oxides. That one was 1.6 to 1.8 times too high for five of nine films with much La or Zr, and only 0.4 to 0.6 of the four highest measured constants, those of Nb₂O₅, SrTa₂O₆, LaLuO₃ and a bismuth borate.", "electronic_dielectric_constant": 2.42, "static_dielectric_constant": 5.54, "mean_born_charges_e": {"Al": 2.71, "B": 2.17, "Ba": 2.64, "O": -1.61}}, "run_times": ["r²SCAN+rVV10 relaxation, perturbation theory with a field and Allen–Feldman sums in our DFT code (103 atoms): 458 s on 16 vCPUs (AMD EPYC)."]}